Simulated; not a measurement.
{"material": "amorphous Al₆₅Ti₁₉Sr₁₆ oxide", "nominal_atomic_percent": {"Al": 25.84, "O": 60.24, "Sr": 6.36, "Ti": 7.55}, "how_its_cells_were_made": "The learned potential PET-MAD-S 1.6 cooled 6 melts of about 101 atoms (starting temperature 3100 to 3500 K) at 68 to 76 K/ps, with its pressure corrected to DFT's, to 45% of their starting temperature, and then to 300 K in a few ps. VASP, in r²SCAN+rVV10 without spin, then relaxed each glass's atoms and volume at 0 K. Springs kept the hot anions from pairing. So fast a quench leaves more disorder than a real glass has, and the composition may really crystallise or unmix.", "cell": "Number 5 of 6. One cell's values scatter about the glass's.", "atoms_in_the_cell": {"Al": 26, "O": 61, "Sr": 6, "Ti": 8}, "structure": {"method": "A learned potential's quench, last relaxed in r²SCAN+rVV10 by our DFT code.", "cubic_cell_side_angstrom": 10.664, "positions_angstrom": {"Al": [[3.29, 9.35, 10.64], [2.43, 8.38, 5.4], [5.66, 9.77, 1.77], [7.55, 8.64, 3.82], [0.92, 0.23, 5.24], [6.83, 6.05, 9.17], [10.02, 6.78, 2.2], [8.39, 10.57, 5.61], [9.51, 2.56, 5.58], [6.15, 2.1, 5.59], [6.11, 9.02, 9.52], [2.23, 7.29, 2.58], [3.78, 0.22, 4.32], [3.92, 3.34, 5.72], [6.78, 5.27, 6.6], [4.85, 6.91, 4.51], [7.26, 1.18, 2.89], [10.55, 0.99, 7.8], [9.01, 3.66, 8.24], [5.02, 3.27, 8.34], [9.29, 5.2, 5.19], [1.81, 1.77, 2.53], [10.19, 8.05, 4.55], [7.12, 7.02, 0.92], [6.11, 8.25, 6.6], [3.47, 1.97, 0.17]], "O": [[3.26, 7.58, 4.02], [7.05, 10.47, 9.43], [8.97, 7.86, 3.16], [3.26, 0.37, 10.24], [2.52, 8.15, 1.04], [4.49, 10.2, 2.93], [0.74, 1.3, 1.23], [8.45, 4.51, 6.79], [2.62, 8.58, 9.16], [7.8, 1.63, 5.99], [10.09, 5.32, 3.27], [7.63, 4.41, 2.25], [6.65, 0.51, 1.4], [3.54, 3.25, 7.42], [10.03, 3.86, 0.83], [8.7, 1.9, 2.13], [6.0, 4.74, 8.21], [8.33, 5.06, 9.39], [2.23, 7.27, 6.74], [4.39, 1.65, 5.25], [6.37, 2.42, 3.76], [2.19, 3.08, 10.22], [10.05, 2.55, 7.23], [8.03, 2.31, 8.91], [3.5, 9.74, 5.65], [5.09, 8.61, 8.14], [9.99, 0.91, 4.99], [0.19, 6.54, 8.96], [7.55, 10.46, 3.91], [2.07, 0.75, 3.97], [10.14, 6.68, 5.67], [0.11, 4.11, 5.42], [3.3, 5.95, 8.98], [9.15, 10.62, 7.46], [7.46, 5.68, 4.9], [7.12, 6.9, 7.44], [5.7, 3.9, 5.7], [6.83, 9.96, 6.69], [0.85, 9.14, 5.18], [6.15, 8.12, 4.77], [5.77, 1.83, 7.51], [0.53, 6.42, 0.77], [5.25, 5.55, 3.43], [6.07, 5.77, 0.19], [10.55, 3.98, 9.17], [1.32, 0.6, 6.91], [10.57, 8.92, 10.14], [10.59, 1.18, 9.51], [0.65, 7.68, 3.12], [6.7, 8.33, 2.1], [3.33, 2.32, 1.87], [2.71, 4.27, 4.98], [8.8, 8.89, 5.34], [7.23, 7.74, 9.9], [4.81, 6.78, 6.32], [0.71, 3.05, 3.1], [5.01, 9.11, 0.23], [8.79, 6.45, 0.93], [8.66, 3.52, 4.36], [2.24, 5.52, 2.58], [4.81, 2.87, 10.05]], "Sr": [[3.72, 5.0, 0.67], [9.36, 8.05, 7.64], [7.04, 3.15, 0.27], [9.23, 10.62, 0.52], [1.47, 4.78, 7.41], [3.59, 0.39, 7.69]], "Ti": [[7.39, 0.81, 7.98], [1.1, 7.71, 10.12], [1.26, 4.57, 3.89], [9.34, 3.57, 2.58], [9.97, 5.43, 10.29], [6.65, 4.42, 3.79], [3.58, 7.29, 7.93], [0.52, 2.56, 10.53]]}}, "density": {"method": "The volume that VASP's r²SCAN+rVV10 gave after the learned potential's quench.", "known_error": "It was 4% from the measured density (root mean square) in 45 oxide glasses and dense films.", "g_per_cm3": 3.54}, "thermal_conductivity": {"method": "Calculated by the harmonic theory of Allen and Feldman, in r²SCAN+rVV10 without spin, by our plane-wave PAW DFT code. That relaxed the cell's atoms again at its volume, to 0.003 eV/Å, and found its force constants by perturbation theory, at 500 eV and Γ. They were interpolated to 4×4×4 wavevectors, with the long-ranged forces of the Born charges. A mode's diffusivity sums its couplings to the others by the heat flux, and we gave that sum's delta function a Gaussian's standard deviation of 1.3 meV, which is four spacings of the lower half of the modes. The modes have Bose–Einstein statistics, and the structure is frozen at every temperature. Anharmonicity, the long free paths of sound waves, any electrons' heat and a film's interfaces are left out.", "known_error": "It usually reads low, and it failed its check on films. For about 55 bulk oxide glasses at room temperature, it gave a median 0.8 of the measured value, and 0.65 to 1.1 for eight in ten. About a quarter of those were measured as diffusivities, which we multiplied by our own heat capacities. For 19 oxide and nitride films the median was 0.8 too, but that range was 0.5 to 1.6, and it predicted the changes between one laboratory's films no better than assuming none. In–Zn and In–Ga–Zn oxides read 0.45 to 0.75, and no oxide of Hf or Zr could be checked. Other temperatures are nearly unchecked, and the cold values can be much lower still, as Si₃N₄'s was at 100 K.", "at_300_k_w_per_m_k": 1.09, "along_x_y_and_z_at_300_k_w_per_m_k": [1.04, 1.09, 1.15], "by_temperature_w_per_m_k": {"100 K": 0.453, "150 K": 0.686, "200 K": 0.864, "250 K": 0.995, "300 K": 1.09, "400 K": 1.22, "500 K": 1.29, "600 K": 1.33}}, "dielectric_response": {"method": "Perturbation theory in r²SCAN+rVV10 by our DFT code, on a shifted 2×2×2 mesh, with the ions' part from the harmonic modes at Γ. One soft mode can dominate that part in a cell.", "known_error": "These weren't themselves checked against measurements. In 356 oxide cells both constants were a median 2% above those of a method in VASP, whose static constant erred by about 25% against measured oxides. That one was 1.6 to 1.8 times too high for five of nine films with much La or Zr, and only 0.4 to 0.6 of the four highest measured constants, those of Nb₂O₅, SrTa₂O₆, LaLuO₃ and a bismuth borate.", "electronic_dielectric_constant": 3.25, "static_dielectric_constant": 11.6, "mean_born_charges_e": {"Al": 2.81, "O": -1.99, "Sr": 2.57, "Ti": 4.1}}, "run_times": ["r²SCAN+rVV10 relaxation, perturbation theory with a field and Allen–Feldman sums in our DFT code (101 atoms): 338 s on 16 vCPUs (AMD EPYC)."]}